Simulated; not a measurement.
{"formula": "BaSrZn3", "space_group": "Cmcm", "property": "surface energy and work function", "of": {"face": "(0 12 1)", "termination": "Ba, with 2 Zn (out of Sr2Zn6) at 0.12 Å, Ba at 2.19 Å, half a plane of Sr2Zn6 at 2.35 Å, Ba at 4.38 Å, Sr2Zn4 (out of Sr2Zn6) at 4.56 Å and Ba at 6.56 Å beneath it as cut"}, "method": {"name": "r²SCAN+rVV10 on a slab", "program": "dft", "known_error": "In our r²SCAN tests, work functions were 0.2 eV too low on average and up to 0.7 (37 faces of 16 crystals), and five elements' mean surface energies within 21% of measurement; compounds' are untested."}, "notes": ["The surface stress is rough: in our test on one face of a metal, it went from 0.8 to 1.9 N/m with the mesh and the thickness.", "Layers, chains or molecules can stay where the learned potential left them, with forces under the limit, so the outer atoms' moves are unsure.", "The cut isn't flat, but goes round some atoms.", "The slab is bare and stoichiometric. A learned potential (PET-OMat) chose its cut and starting positions, from which r²SCAN+rVV10 relaxed it. A reconstruction may have been missed, and no other thickness was tried."], "caution": "Some of these results are doubtful; see the notes after them.", "values": {"surface_energy_J_per_m2": 0.66, "work_function_eV": 2.78, "tensile_surface_stress_averaged_over_directions_N_per_m": 0.2, "outer_atoms_move_out_from_slab_middle_A": {"Ba": -0.01}}, "structure": {"cell": {"a": 4.31, "b": 30.02, "c": 4.513}, "sites": [["Ba", "4c", 0, 0.1956, 0.25], ["Sr", "4c", 0, 0.9367, 0.25], ["Zn", "4c", 0, 0.3501, 0.25], ["Zn", "4c", 0, 0.5213, 0.25], ["Zn", "4c", 0, 0.607, 0.25]], "relaxed_in": "r²SCAN+rVV10", "starting_structure": "a calculated one from the Alexandria database", "slab": {"atoms": 50, "thickness_A": 10.9, "surface_cell": {"a": 4.31, "b": 31.03, "gamma": 94.0}}}, "ground_state": {"method": "r²SCAN+rVV10", "program": "dft", "energy_above_hull_meV_per_atom": 22, "magnetic_order": "none"}, "notes_on_the_results": {"notes": ["Those differ slightly, which adds to the error of any difference between the runs, and can by itself fail a check.", "The cut breaks 6.0 Ba–Zn (3.41 to 3.42 Å), 6.0 Sr–Zn (3.37 to 3.39 Å) and 2.2 Zn–Zn (2.59 to 2.60 Å) bonds per nm², for the two new faces together.", "Another cut of this face gives 0.71 J/m²."]}, "run_times": {"this_property": ["The learned potential PET-OMat, first guess at the structure, which DFT may not use (10 atoms): 9 s on 4 vCPUs (AMD EPYC).", "The learned potential PET-OMat, screening and relaxations of candidate slabs, 3 runs (at most 112 atoms): from 68 s (1 face) to 2.5 min (15 faces) on 16 vCPUs, summing to 5.0 min.", "r²SCAN+rVV10 relaxation in a fixed cell, 5 runs (cell with vacuum): from 11 s (10 atoms, 72 k-points, 4 steps) to 3.8 min (50 atoms, 18 k-points, 5 steps) on 16 vCPUs, summing to 9.8 min.", "r²SCAN+rVV10 single point (10 atoms, 156 k-points, cell with vacuum): 25 s on 16 vCPUs (AMD EPYC).", "r²SCAN+rVV10 single point, 7 runs: from 24 s (10 atoms, 780 k-points) to 2.4 min (50 atoms, 26 k-points, cell with vacuum) on 16 vCPUs, summing to 8.7 min.", "Together these used 6.4 vCPU-hours.", "These runs were for 5 cuts of its faces together."]}}